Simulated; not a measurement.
{"formula": "SrLaAsO", "space_group": "Pmc2_1", "property": "relaxed structure and formation energy", "method": {"name": "r²SCAN+rVV10", "program": "dft"}, "notes": ["A learned potential took the relaxation's first steps, and DFT finished it. No distortion of lower symmetry was looked for, except any that an order of spins or orbitals brings, so the crystal may be unstable against one.", "The hull is built from a list of measured and predicted phases of these elements, in the same method. Most of those were relaxed by a learned potential and then loosely by DFT, which in a few left the potential's cell as it was.", "Our list of phases has no other structure of this formula, so none was compared."], "caution": "Some of these results are doubtful; see the notes after them.", "structure": {"cell": {"a": 4.456, "b": 6.884, "c": 7.125}, "sites": [["Sr", "2a", 0, 0.1391, 0], ["La", "2b", 0.5, 0.4648, 0.3168], ["As", "2a", 0, 0.3039, 0.5759], ["O", "2b", 0.5, 0.2786, 0.0458]], "relaxed_in": "r²SCAN+rVV10", "before_relaxation": {"source": "a calculated one from the Open Quantum Materials Database", "space_group": "Pmc2_1", "cell": {"a": 4.458, "b": 6.902, "c": 7.143}, "sites": [["Sr", "2a", 0, 0.1387, 0], ["La", "2b", 0.5, 0.4621, 0.3222], ["As", "2a", 0, 0.3031, 0.5818], ["O", "2b", 0.5, 0.2808, 0.0497]]}}, "values": {"formation_energy_eV_per_atom": -2.316, "energy_above_hull_meV_per_atom": 134, "cohesive_energy_eV_per_atom": 5.34, "band_gap_eV": 0.66, "gap_is_direct": true, "least_direct_gap_eV": 0.66, "density_g_per_cm3": 4.82, "volume_Å3_per_atom": 27.32, "magnetic_order": "none", "dimensions_of_bonding": 3, "is_polar": true, "nearest_neighbours_Å": {"La–O": 2.32, "Sr–O": 2.45, "Sr–As": 3.1}, "neighbours": {"Sr": "2 O at 2.45 Å (131° apart) and 2 As at 3.10 and 3.23 Å [SrO₂As₂, with angles of 89, 111, 121 and 131°; 1 more As at 3.87 Å]", "La": "2 O at 2.32 and 2.40 Å (166° apart) and 4 As (2 at 3.10 and 2 at 3.23 Å) [LaO₂As₄ octahedron, angles 80 to 107°]", "As": "2 Sr at 3.10 and 3.23 Å and 4 La (2 at 3.10 and 2 at 3.23 Å)", "O": "2 La at 2.32 and 2.40 Å and 2 Sr at 2.45 Å"}, "shortest_distances_of_other_pairs_Å": {"La–La": 3.6, "Sr–La": 3.76}, "lowest_mixture_of_other_formulas": [{"formula": "Sr4As2O", "space_group": "I4/mmm", "share_of_atoms": 0.438, "formation_energy_eV_per_atom": -1.882, "structure_is_from": "the Materials Project"}, {"formula": "La2O3", "space_group": "P-3m1", "share_of_atoms": 0.312, "formation_energy_eV_per_atom": -3.738, "structure_is_from": "the Materials Project"}, {"formula": "LaAs", "space_group": "Fm-3m", "share_of_atoms": 0.25, "formation_energy_eV_per_atom": -1.834, "structure_is_from": "the Materials Project"}], "energy_above_that_mixture_meV_per_atom": 134}, "notes_on_the_results": {"notes": ["With a gap as narrow as this crystal's, r²SCAN+rVV10 can put the wrong valley lowest, as it does in Ge.", "In a separate calculation of its elastic constants at 0 K, a strain lowered the structure's energy, so it came out mechanically unstable. These values are for it undistorted.", "Through its 2 As and 2 O, Sr shares edges with 2 La, and corners with 4 Sr (Sr–As/O–Sr 79 to 131°) and 8 La. Through its 4 As and 2 O, La shares faces with 2 La, edges with 2 Sr and 2 La, and corners with 8 Sr and 4 La (La–As–La 129°).", "The formation energy is relative to fcc Sr (ferromagnetic in r²SCAN+rVV10, unlike the real metal; the moments lower that metal by about 8 meV per Sr atom), double hcp La, grey As and O₂ molecules.", "No moments survive from a start with parallel spins.", "The band gap is direct, at Γ.", "At its size, the gap in r²SCAN+rVV10 is typically 20 to 40% too narrow, by our tests, and can be under half the real one."], "on_the_method": {"known_error": "On compounds with a large volume per atom in our tests, it missed measured formation enthalpies by 0.06 eV per atom and volumes by 1.7% on average. Its competing phases and elements may have used any of our builds. Put on one zero, their energies agreed within 0.13 meV per atom in nine of ten, but about one magnetic run in fifty ended in another state."}}, "run_times": {"relaxation_and_ground_state": ["The learned potential PET-MAD, first guess at the structure, which DFT may not use (8 atoms): 18 s on 4 vCPUs (Intel Xeon).", "r²SCAN+rVV10 single point, 3 runs (8 atoms): from 19 s (48 k-points, spin-polarised) to 22 s (192 k-points) on 4 vCPUs (AMD EPYC), summing to 62 s.", "r²SCAN+rVV10 relaxation (8 atoms, 90 k-points, 6 steps): 11 s on 16 vCPUs (AMD EPYC).", "r²SCAN+rVV10 single point with band energies (8 atoms, 120 k-points, bands at 125 k-points): 10 s on 16 vCPUs (AMD EPYC).", "r²SCAN+rVV10 single point with band energies (8 atoms, 120 k-points, bands at 4 k-points): 11 s on 4 vCPUs (AMD EPYC).", "Together these used 12 vCPU-minutes."]}}